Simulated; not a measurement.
{"formula": "Cs3AlS3", "space_group": "P2_1/c", "property": "electric field gradients and quadrupole couplings", "method": {"name": "r²SCAN+rVV10", "program": "dft", "known_error": "In our tests on 74 crystals, 83 quadrupole couplings of various elements lay typically 10% from the measured ones, and within 25% four times in five, though small ones can be far off."}, "notes": ["The gradients are for atoms at rest. Vzz is the tensor's principal value of largest size. A coupling is the size of eQVzz/h, for the isotope's tabulated quadrupole moment Q (Stone, IAEA, INDC(NDS)-0833, 2021). A site's number counts its element's sites in the structure's order.", "The remaining notes are on the crystal's structure and ground state.", "The gap in r²SCAN+rVV10 is typically 20 to 30% too narrow, by our tests."], "caution": "Some of these results are doubtful; see the notes after them.", "structure": {"cell": {"a": 8.186, "b": 13.3, "c": 10.622, "beta": 126.27}, "sites": [["Cs", "4e", 0.1085, 0.1356, 0.4913], ["Cs", "4e", 0.1417, 0.0798, 0.8808], ["Cs", "4e", 0.3661, 0.6873, 0.5748], ["Al", "4e", 0.4342, 0.0557, 0.3453], ["S", "4e", 0.1564, 0.152, 0.2017], ["S", "4e", 0.3726, 0.6035, 0.8936], ["S", "4e", 0.392, 0.5549, 0.2556]], "relaxed_in": "r²SCAN+rVV10", "starting_structure": "a guess, made by putting other elements into another crystal's structure, and relaxing or resizing it with learned potentials"}, "values": {"sites": {"Cs1": {"Vzz_1e21_V_per_m2": 4.7, "asymmetry": 0.21, "isotope": "133Cs", "quadrupole_coupling_size_MHz": 0.39, "highest_NQR_line_MHz": 0.083}, "Cs2": {"Vzz_1e21_V_per_m2": 9.44, "asymmetry": 0.77, "isotope": "133Cs", "quadrupole_coupling_size_MHz": 0.783, "highest_NQR_line_MHz": 0.157}, "Cs3": {"Vzz_1e21_V_per_m2": -6.31, "asymmetry": 0.84, "isotope": "133Cs", "quadrupole_coupling_size_MHz": 0.523, "highest_NQR_line_MHz": 0.104}, "Al": {"Vzz_1e21_V_per_m2": 1.82, "asymmetry": 0.51, "Vzz_axis": "at 89° to its shortest bond (to S)", "isotope": "27Al", "quadrupole_coupling_size_MHz": 6.47, "highest_NQR_line_MHz": 1.85}, "S1": {"Vzz_1e21_V_per_m2": 5.55, "asymmetry": 0.68, "isotope": "33S", "quadrupole_coupling_size_MHz": 9.31, "highest_NQR_line_MHz": 5.0}, "S2": {"Vzz_1e21_V_per_m2": -5.23, "asymmetry": 0.7, "isotope": "33S", "quadrupole_coupling_size_MHz": 8.78, "highest_NQR_line_MHz": 4.74}, "S3": {"Vzz_1e21_V_per_m2": 5.69, "asymmetry": 0.39, "isotope": "33S", "quadrupole_coupling_size_MHz": 9.55, "highest_NQR_line_MHz": 4.89}}}, "ground_state": {"method": "r²SCAN+rVV10", "program": "dft", "energy_above_hull_meV_per_atom": 0, "magnetic_order": "none"}, "notes_on_the_results": {"notes": ["By Löwdin's projections, Al's p orbital along the axis of Vzz holds 0.54 electrons, and the two across it 0.57 each on average. These counts move charge from anions to cations, so they compare only between sites with like neighbours, and to about 0.03 electron. In our tests an imbalance of under 0.2 electron followed the gradient poorly.", "Where the asymmetry is near 1, Vzz's sign and axis say little."]}, "run_times": {"this_property": ["r²SCAN+rVV10 single point with electric field gradients (28 atoms, 48 k-points): 28 s on 16 vCPUs (Intel Xeon).", "r²SCAN+rVV10 single point (28 atoms, 48 k-points): 26 s on 16 vCPUs (AMD EPYC).", "Together these used 14 vCPU-minutes."]}}